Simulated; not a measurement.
{"material": "amorphous Al₅₅Si₃₀La₁₅ oxynitride with 26% N", "nominal_atomic_percent": {"Al": 22.36, "La": 6.1, "N": 15.43, "O": 43.92, "Si": 12.19}, "how_its_cells_were_made": "The learned potential PET-MAD-S 1.6 cooled 6 melts of about 98 atoms (starting temperature 3700 to 4200 K) at 82 to 92 K/ps, with its pressure corrected to DFT's, to 45% of their starting temperature, and then to 300 K in a few ps. VASP, in r²SCAN+rVV10 without spin, then relaxed each glass's atoms and volume at 0 K. Springs kept the hot anions from pairing. So fast a quench leaves more disorder than a real glass has, and the composition may really crystallise or unmix.", "cell": "Number 1 of 6. One cell's values scatter about the glass's.", "atoms_in_the_cell": {"Al": 21, "La": 6, "N": 15, "O": 42, "Si": 12}, "structure": {"method": "A learned potential's quench, last relaxed in r²SCAN+rVV10 by our DFT code.", "cubic_cell_side_angstrom": 10.549, "positions_angstrom": {"Al": [[1.56, 9.19, 2.4], [7.43, 2.21, 8.08], [4.49, 6.38, 8.47], [4.08, 3.4, 0.73], [7.08, 2.78, 0.08], [5.86, 8.71, 10.21], [1.23, 6.15, 1.53], [7.79, 8.92, 1.87], [0.63, 0.58, 4.75], [4.83, 6.04, 0.56], [8.95, 8.24, 9.06], [2.97, 9.95, 9.97], [1.78, 1.99, 8.86], [4.77, 9.12, 7.29], [5.09, 0.81, 9.69], [9.71, 8.56, 4.17], [2.01, 10.1, 7.24], [9.77, 0.46, 2.3], [7.53, 0.13, 5.79], [4.41, 4.69, 3.45], [9.22, 6.29, 3.09]], "La": [[7.2, 5.45, 7.54], [5.86, 0.96, 2.69], [1.21, 4.01, 3.92], [4.05, 2.85, 6.71], [10.02, 3.83, 0.05], [3.04, 6.75, 5.78]], "N": [[2.51, 5.81, 2.9], [3.29, 9.32, 6.21], [2.97, 8.68, 3.53], [4.8, 6.48, 3.88], [0.17, 9.93, 3.45], [7.81, 8.95, 10.51], [1.78, 9.22, 8.83], [2.58, 6.48, 8.58], [10.04, 1.98, 5.45], [1.26, 5.06, 0.06], [10.09, 6.8, 4.62], [8.55, 9.29, 5.34], [5.75, 6.82, 9.78], [4.68, 9.61, 9.05], [7.42, 5.81, 2.96]], "O": [[9.86, 0.3, 0.59], [10.37, 7.26, 9.3], [9.38, 9.92, 8.76], [5.54, 10.29, 0.7], [6.97, 7.06, 5.33], [9.41, 5.49, 7.04], [3.85, 4.73, 10.09], [4.94, 7.39, 7.12], [0.01, 1.96, 8.3], [8.58, 3.7, 4.0], [8.37, 0.95, 7.18], [7.39, 1.48, 4.73], [1.24, 5.16, 5.89], [2.27, 3.65, 8.43], [3.0, 2.52, 1.81], [8.05, 0.07, 2.4], [10.28, 5.25, 2.13], [3.45, 3.89, 4.7], [0.42, 10.45, 6.46], [1.19, 7.86, 1.41], [1.14, 2.18, 10.53], [3.29, 1.2, 9.82], [0.49, 1.84, 2.41], [2.47, 1.25, 7.4], [7.66, 3.65, 9.23], [7.93, 7.75, 7.68], [4.85, 0.11, 4.42], [2.35, 0.7, 4.51], [4.88, 4.66, 1.69], [5.93, 3.55, 3.63], [0.79, 7.49, 6.92], [7.73, 3.35, 1.59], [5.42, 2.34, 0.3], [5.74, 1.71, 8.19], [4.11, 7.42, 1.33], [2.17, 10.49, 1.22], [6.37, 9.54, 6.55], [4.83, 4.87, 7.49], [7.77, 1.27, 9.89], [9.07, 7.98, 2.56], [6.46, 8.37, 2.89], [7.67, 3.26, 6.55]], "Si": [[1.76, 1.56, 1.34], [6.41, 6.97, 3.73], [7.52, 8.32, 6.22], [2.34, 4.99, 9.36], [3.4, 9.97, 4.64], [1.24, 7.64, 8.56], [3.56, 7.2, 2.85], [8.45, 2.64, 5.23], [8.7, 10.45, 10.11], [7.31, 4.14, 3.01], [10.52, 6.21, 6.14], [10.03, 1.16, 7.02]]}}, "density": {"method": "The volume that VASP's r²SCAN+rVV10 gave after the learned potential's quench.", "known_error": "It was 4% from the measured density (root mean square) in 45 oxide glasses and dense films.", "g_per_cm3": 3.7}, "thermal_conductivity": {"method": "Calculated by the harmonic theory of Allen and Feldman, in r²SCAN+rVV10 without spin, by our plane-wave PAW DFT code. That relaxed the cell's atoms again at its volume, to 0.003 eV/Å, and found its force constants by perturbation theory, at 500 eV and Γ. They were interpolated to 4×4×4 wavevectors, with the long-ranged forces of the Born charges. A mode's diffusivity sums its couplings to the others by the heat flux, and we gave that sum's delta function a Gaussian's standard deviation of 1.5 meV, which is four spacings of the lower half of the modes. The modes have Bose–Einstein statistics, and the structure is frozen at every temperature. Anharmonicity, the long free paths of sound waves, any electrons' heat and a film's interfaces are left out.", "known_error": "It usually reads low, and it failed its check on films. For about 55 bulk oxide glasses at room temperature, it gave a median 0.8 of the measured value, and 0.65 to 1.1 for eight in ten. About a quarter of those were measured as diffusivities, which we multiplied by our own heat capacities. For 19 oxide and nitride films the median was 0.8 too, but that range was 0.5 to 1.6, and it predicted the changes between one laboratory's films no better than assuming none. In–Zn and In–Ga–Zn oxides read 0.45 to 0.75, and no oxide of Hf or Zr could be checked. Other temperatures are nearly unchecked, and the cold values can be much lower still, as Si₃N₄'s was at 100 K.", "at_300_k_w_per_m_k": 0.965, "along_x_y_and_z_at_300_k_w_per_m_k": [0.985, 0.939, 0.97], "by_temperature_w_per_m_k": {"100 K": 0.401, "150 K": 0.607, "200 K": 0.763, "250 K": 0.879, "300 K": 0.965, "400 K": 1.08, "500 K": 1.15, "600 K": 1.19}}, "dielectric_response": {"method": "Perturbation theory in r²SCAN+rVV10 by our DFT code, on a shifted 2×2×2 mesh, with the ions' part from the harmonic modes at Γ. One soft mode can dominate that part in a cell.", "known_error": "These weren't themselves checked against measurements. In 356 oxide cells both constants were a median 2% above those of a method in VASP, whose static constant erred by about 25% against measured oxides. That one was 1.6 to 1.8 times too high for five of nine films with much La or Zr, and only 0.4 to 0.6 of the four highest measured constants, those of Nb₂O₅, SrTa₂O₆, LaLuO₃ and a bismuth borate.", "electronic_dielectric_constant": 3.37, "static_dielectric_constant": 10.4, "mean_born_charges_e": {"Al": 2.69, "La": 3.99, "N": -2.3, "O": -2.01, "Si": 3.21}}, "run_times": ["r²SCAN+rVV10 relaxation, perturbation theory with a field and Allen–Feldman sums in our DFT code (96 atoms): 284 s on 16 vCPUs (AMD EPYC)."]}